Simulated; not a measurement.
{"property": "core-level binding energies and their shifts (XPS)", "surface": "bare Al(111)", "species": "InMe3 (trimethylindium), after a reaction on the surface. It is split into C2H6In (bonded to the surface's Al) and CH3 (bonded to the surface's Al). Within the adsorbate 1 In–C bond opened.", "structure_from": "r²SCAN+rVV10 in our DFT code relaxed it, after a search with a learned potential. That search was for the whole adsorbate and met this product on the way, so other products may lie lower, and the barrier to it wasn't calculated. In that functional it lies at -1.15 eV from the clean slab and the free adsorbate.", "series": ["Core levels of the products of the adsorption of the compounds MMe3 on bare Al(111), changing the central atom M", "Core levels of the products of the adsorption of InMe3 on the close-packed faces of bare metals, changing the metal"], "slab": "The slab was cut from the bulk crystal, with 4 atomic layers. The lowest 2 are held at the bulk's places. Here its cell has 64 Al, In, 3 C and 9 H in all, on 1.10 nm², which makes 0.91 of the added species per nm².", "definition": "A binding energy is the energy that takes one electron out of that atom's core shell, with the other electrons relaxed and the nuclei held, as in the main line of an X-ray photoelectron spectrum (XPS). It counts from the Fermi level. For a shift from a gas, the clean face's work function is added. A shift is this line less the other, so that a positive one is a higher binding energy. Its initial-state part is the change in the depth of the shell's Kohn–Sham level without a hole, and its final-state part is the rest, which is negative where the hole is better screened. Satellites, multiplets and vibrations are left out.", "method": "Plane-wave PAW DFT in VASP 6.6.1, in r²SCAN, RPBE and PBEsol, all on that one structure, with a cutoff of 450 eV, real-space projectors, Gaussian smearing of 0.15 eV, a Γ-centred 3×3 mesh, and the Coulomb kernel cut off across the vacuum. The PAW files are Al_GW, In_d, C and H. Each energy is the difference of two self-consistent total energies, with and without the hole (ΔSCF). The hole is spherical and has no spin, and the rest of the core is frozen. The runs have no spin. The electron goes to the Fermi level. Our own classical correction, for a charge and its mirror image with the calculated dipole, takes out the repulsion of the hole's periodic images. Charges are Bader's, from critic2, and count the hole's own. They're only a rough guide to a shift, since a hole makes its atom's basin swell, and the border between two atoms of one element moves easily. So a species' gain of Bader electrons overstates what the hole draws from the slab, most of all where its atom is bonded to the surface. A bond here is a distance within about 0.4 Å of the sum of two covalent radii.", "scale": "The calculation gives only differences, so each functional is made to match one measured line of each element, which no shift depends on: In 3d5/2 at 443.9 eV from the Fermi level in indium (as given by the X-Ray Data Booklet); C 1s at 290.84 eV in CH4 gas (as given by Wang and Chong, 2025); Al 2p3/2 at 72.7 eV from the Fermi level in aluminium (as given by Preobrajenski et al., 2021).", "known_errors": "Our lab check was on faces of metals, clean and with atoms or small molecules. r²SCAN missed 19 measured shifts of the substrate's own top atoms by 0.07 eV on average, or 20% of their mean size (RPBE by 0.06 eV and PBEsol by 0.06 eV), and by 0.1 at most, and had the right sign in 15 of the 15 of 0.2 eV or more. It missed 34 binding energies by 0.20 eV on average, or 0.05% (RPBE by 0.26 eV and PBEsol by 0.27 eV), and by 0.7 at most. In a change of those from one species or surface to another it missed by 0.29 eV, or 23% of the changes' mean size. That met our own marks. It had no case like this one, with such a species on this sort of substrate, so these values' errors may be larger. The scale of In is set in a metallic crystal, and carries over to other materials less well. On such scales r²SCAN's binding energies of gases were off from measurements by -0.1 to +0.1 eV for Sn, -1.2 to -0.3 eV for Ti, -1.1 to -0.3 eV for Cr, +0.3 to +0.4 eV for Fe and +0.2 to +0.9 eV for Co (at most 0.3%), and no other element was tested. A distance between such a line and another element's has that error too, and shifts between like compounds should be surer. On the molecules by which we chose the PAW files, r²SCAN's shifts differed on average from those of all-electron PySCF, whose whole core relaxes, by 0.04 eV for In (2%; 3 molecules; 0.08 eV in the final-state part alone), 0.05 eV for C (1%; 10 molecules; 0.03 eV in the final-state part alone) and 0.15 eV for Al (6%; 6 molecules; 0.09 eV in the final-state part alone). In tests on Al, Cu or Ru, a line moved by 0.02 eV on average and 0.07 at most with the holes twice as far apart, at the same coverage (6 holes, in PBEsol); by 0.01 eV on average and 0.02 at most with a finer k-mesh (6 holes, in PBEsol); by 0.04 eV on average and 0.14 at most with a cutoff of 600 eV and exact projectors (6 holes, in r²SCAN). At the top of a tall species the holes' distance moved one by 0.11 eV. No thicker slab of a metal was tested. No shift of a surface species from a free molecule was checked against measurements, and such a one also has the error of the face's vacuum level. The lines are for this coverage, and include the field of the species in the other cells. In three PBEsol tests outside metals, a quarter of the coverage moved a line by 0.14 to 0.37 eV, or 14 to 27% of the species' change to the vacuum level. A line also depends on its structure: bonds 0.02 Å shorter moved one molecule's Hf 4f by 0.22 eV.", "substrate": {"about": "Its own lines are of a hole in a supercell of 64 atoms of the bulk crystal, at the slab's calculated lattice. The scales' crystals have lattices of their own, so even a pure metal's line can differ a little from the one that sets its scale.", "binding_energy_eV": {"Al 2p3/2": {"r²SCAN": 72.65, "RPBE": 72.64, "PBEsol": 72.64}}, "clean_face's_work_function_eV": {"r²SCAN": 4.07, "RPBE": 3.97, "PBEsol": 4.1}, "work_function_with_the_species_in_r²SCAN_eV": 4.12}, "lines": [{"line": "In 3d5/2", "atom": "In1", "which_is": "In in C2H6In, bonded to 2 C, and to 2 Al of the surface", "atoms_like_it_with_itself": 1, "bond_lengths_ang": {"C": [2.19, 2.19], "surface Al": [2.87, 2.98]}, "height_over_the_clean_face's_outermost_heavy_atom_ang": 2.5, "binding_energy_eV": {"r²SCAN": 443.79, "RPBE": 443.81, "PBEsol": 443.83}, "shifts": [{"from": "free InMe3's In bonded to 3 C", "eV": {"r²SCAN": -2.63, "RPBE": -2.62, "PBEsol": -2.57}, "initial-state_part_in_r²SCAN_eV": 0.46, "final-state_part_in_r²SCAN_eV": -3.09}], "in_r²SCAN": {"bader_charge_without_and_with_the_hole_e": [0.63, 0.46], "species'_gain_of_bader_electrons_with_the_hole": 1.14, "correction_for_the_hole's_images_already_included_eV": -0.01}}, {"line": "C 1s", "atom": "C2", "which_is": "C in CH3, bonded to 3 H, and to Al of the surface", "atoms_like_it_with_itself": 1, "bond_lengths_ang": {"H": [1.09, 1.09, 1.09], "surface Al": [2.01]}, "height_over_the_clean_face's_outermost_heavy_atom_ang": 2.6, "binding_energy_eV": {"r²SCAN": 283.12, "RPBE": 283.18, "PBEsol": 283.23}, "shifts": [{"from": "free InMe3's C bonded to 3 H and In", "eV": {"r²SCAN": -2.16, "RPBE": -2.19, "PBEsol": -2.14}, "initial-state_part_in_r²SCAN_eV": -0.01, "final-state_part_in_r²SCAN_eV": -2.15}], "in_r²SCAN": {"bader_charge_without_and_with_the_hole_e": [-0.66, -1.37], "species'_gain_of_bader_electrons_with_the_hole": 0.5, "correction_for_the_hole's_images_already_included_eV": -0.03}}, {"line": "C 1s", "atom": "C3", "which_is": "C in C2H6In, bonded to 3 H and In", "atoms_like_it_with_itself": 2, "bond_lengths_ang": {"H": [1.09, 1.09, 1.09], "In": [2.19]}, "height_over_the_clean_face's_outermost_heavy_atom_ang": 3.7, "binding_energy_eV": {"r²SCAN": 283.33, "RPBE": 283.39, "PBEsol": 283.46}, "shifts": [{"from": "free InMe3's C bonded to 3 H and In", "eV": {"r²SCAN": -1.95, "RPBE": -1.97, "PBEsol": -1.92}, "initial-state_part_in_r²SCAN_eV": 0.3, "final-state_part_in_r²SCAN_eV": -2.25}], "in_r²SCAN": {"bader_charge_without_and_with_the_hole_e": [-0.36, -1.22], "species'_gain_of_bader_electrons_with_the_hole": 0.7, "correction_for_the_hole's_images_already_included_eV": -0.08}}, {"line": "Al 2p3/2", "atom": "Al4", "which_is": "surface Al bonded to 6 Al, and to C of the species", "atoms_like_it_with_itself": 1, "bond_lengths_ang": {"Al": [2.87, 2.87, 2.88, 2.89, 2.9, 2.9], "species C": [2.01]}, "height_over_the_clean_face's_outermost_heavy_atom_ang": 0.6, "binding_energy_eV": {"r²SCAN": 72.56, "RPBE": 72.6, "PBEsol": 72.61}, "shifts": [{"from": "the substrate's own line", "eV": {"r²SCAN": -0.09, "RPBE": -0.04, "PBEsol": -0.03}, "initial-state_part_in_r²SCAN_eV": -0.16, "final-state_part_in_r²SCAN_eV": 0.07}], "in_r²SCAN": {"bader_charge_without_and_with_the_hole_e": [1.0, -0.25], "correction_for_the_hole's_images_already_included_eV": 0.0}}, {"line": "Al 2p3/2", "atom": "Al5", "which_is": "surface Al bonded to 9 Al, and to In of the species", "atoms_like_it_with_itself": 2, "bond_lengths_ang": {"Al": "2.79 to 2.92", "species In": [2.87]}, "height_over_the_clean_face's_outermost_heavy_atom_ang": 0.1, "binding_energy_eV": {"r²SCAN": 72.51, "RPBE": 72.56, "PBEsol": 72.58}, "shifts": [{"from": "the substrate's own line", "eV": {"r²SCAN": -0.14, "RPBE": -0.09, "PBEsol": -0.06}, "initial-state_part_in_r²SCAN_eV": -0.08, "final-state_part_in_r²SCAN_eV": -0.06}], "in_r²SCAN": {"bader_charge_without_and_with_the_hole_e": [0.07, -1.29], "range_of_the_like_atoms'_initial-state_shifts_from_this_one_eV": [0.0, 0.09], "correction_for_the_hole's_images_already_included_eV": 0.0}}], "agreement_of_the_functionals": {"shifts_whose_sign_they_agree_on": 3, "shifts_whose_sign_they_disagree_on": 0, "other_shifts_within_0.1_eV_of_zero_in_one_or_more": 2, "their_mean_span": "0.06 eV, or 4% of the shifts' mean size"}, "clean_face's_top_atoms'_binding_energies_in_r²SCAN_eV": ["Al bonded to 9 Al, 0.0 Å deep: 72.58", "Al bonded to 12 Al, 2.3 Å deep: 72.63"], "structure": {"about": "In Å, with z along the outward normal. The atoms with lines are numbered, and the rest of the species and the slab's nearest atoms follow.", "cell_ang": [[11.281, 0.0, 0.0], [-5.641, 9.77, 0.0], [0.0, 0.0, 22.0]], "atoms": ["In1 0.00 0.00 0.00", "C2 -3.03 -1.65 0.14", "C3 0.79 -1.67 1.17", "Al4 -2.94 -1.61 -1.87", "Al5 1.35 0.85 -2.38", "H -3.98 -2.08 0.46", "H -2.23 -2.27 0.57", "H -2.97 -0.65 0.58", "C -1.04 1.61 1.06", "H -2.04 1.76 0.65", "H -0.47 2.53 0.96", "H -1.12 1.34 2.11", "H 0.45 -1.57 2.20", "H 0.45 -2.62 0.75", "H 1.88 -1.64 1.14", "Al 4.13 0.82 -2.47", "Al 2.72 3.27 -2.46", "Al 2.71 -1.62 -2.48", "Al -0.12 3.27 -2.50", "Al 2.71 1.62 -4.78", "Al -0.14 -1.64 -2.49", "Al -1.57 0.83 -2.52", "Al -4.35 0.82 -2.50", "Al 1.29 -0.80 -4.76", "Al -0.10 1.61 -4.76", "Al -1.53 -4.06 -2.49", "Al -5.76 -1.62 -2.52", "Al -4.35 -4.05 -2.53", "Al -1.55 -0.83 -4.76", "Al -4.32 -0.82 -4.79", "Al -2.93 -3.21 -4.79"]}, "run_times": ["the ground state of a slab in VASP, in PBEsol and then RPBE and then r²SCAN (77 atoms): 570 s on 16 vCPUs (AMD EPYC).", "a core hole of a slab in VASP, in PBEsol and then RPBE and then r²SCAN, 5 runs (77 atoms): 337 to 592 s each on 16 vCPUs (AMD EPYC)."]}